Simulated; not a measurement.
{"step": "MoO(OH)Cl2* → Mo(OH)Cl2* + O*", "face": "β-Mo₂N(001)", "about": "Part of a network of reactions for the thermal atomic layer deposition of Mo2N on itself. The slab was cut from the crystal at rev-vdW-DF2's lattice (a = 4.244, c = 7.987 Å), and is 10.3 Å thick, with its lowest 67% of atoms held and Mo and N outermost. In rev-vdW-DF2 it had the lowest surface energy of 12 endings with the film's own formula, of 8 low-index faces that aren't polar, each in its smallest cell. In rev-vdW-DF2's tests of this slab with Cl, CO and an adatom, a finer k-mesh than the energies' moved an energy of adsorption by up to 0.03 eV (1.3%), a wider cell (where the site was the same) by 0.01 eV (0.4%), and more held layers by 0.01 eV (0.6%), where the percentages are of those energies' mean size. In rev-vdW-DF2 3.5% of the bulk crystal's phonon modes are imaginary, down to 125i cm⁻¹, so it may distort, though this slab didn't. By that functional's static energies this ending would take up more N wherever the film is stable, so a lone fragment here binds to a face that would probably be partly covered. Vibrations are taken on a rigid slab, so by the reduced mass the stretch of a bond to one of its N, other than H's, can be a quarter or more too low. The film is taken to be this form of the crystal, though it may grow in another, or be amorphous.", "method": "Plane-wave PAW DFT in our DFT code. rev-vdW-DF2 made the structures and vibrations, from starts that learned potentials proposed, and r²SCAN+rVV10, optB88-vdW and RPBE are single points on those structures. optB88-vdW is close kin to rev-vdW-DF2, so their agreement shows little, and RPBE has no dispersion, so it binds large fragments too weakly. A star marks what is adsorbed. Each fragment is alone in its cell on a clean face, where a film that grows is crowded and rough. Energies are electronic, with no zero-point energy unless they say so. The slab is Mo72N36, with its lowest 72 atoms held, in a cell of 1.08 nm² by 25 Å, with a dipole correction. Its k-mesh is 2×2 shifted for structures and 3×3 shifted for energies, which are extrapolated from a Gaussian smearing of 0.2 eV. Each energy had a search for lower electronic states. rev-vdW-DF2's also tested for a magnet, and the other methods have spin only where it found one. Wavenumbers are with the slab held still, so by the reduced mass the stretch of a bond to one of its atoms is too low, by up to about half where that atom is much the lighter. Reactants and products are each at their lowest found, and apart, from runs that aren't among those timed here. Atoms count as bonded within 1.22 times the sum of their covalent radii plus 0.1 Å, and hollows of different stacking aren't told apart.", "search": "The learned potential PET-MAD began 18 scans and 40 guesses with the bonds half made, and refined the lowest, which it also tried at 24 other places. Another learned potential climbed from 32 copies of the lowest tops. DFT tried 2 of the lowest paths, and a lower one may exist. Moves between sites and conformers are taken to be faster than the step. One calculator jumped between all these structures, which is the likely cause of any warning on its trajectory's energy.", "known_errors": ["Against 15 barriers of small molecules on Ru, Rh, Ir and NiAl, derived from measurements (three are those of functionals that match molecular beams, one of them RPBE), the mean absolute error was 0.41 eV (46% of the mean size) in rev-vdW-DF2, 0.50 (55%) in r²SCAN+rVV10, 0.35 (39%) in optB88-vdW and 0.16 (18%) in RPBE. On average rev-vdW-DF2 put the 7 from the gas 0.56 eV (77%) too low, the 5 splittings on the surface 0.29 eV (31%) too low and the 3 recombinations 0.28 eV (22%) too high. In rev-vdW-DF2, 29 differences between them of over 0.2 eV (0.87 on average) were 58% off, and 86% had the right sign. So rev-vdW-DF2 missed our pass mark (0.2 eV and 25%, with differences under 50% off and 85% right in sign). RPBE met it. Trends between faces are barely tested. No measured case had a halogen, a precursor or a large ligand, or was on Mo or a silicide.", "In all 26 whole reactions that were checked against tabulated enthalpies (of metal halides, carbonyls and RuO₄), all four methods put the way from the gaseous precursor to the film too far uphill, by a mean 1.6 to 1.9 eV a molecule (47% to 57% of the mean size). Their spread doesn't show this error, and how it's shared among the steps is unknown.", "A random 162 steps were searched again on PET-MAD alone, about three times as hard and from another seed. In rev-vdW-DF2 its top was over 0.1 eV lower (about 14% of a typical barrier) in 24, and that much higher in 11. Only 10 of the lower ones were converged saddles that lead to the products, and those were at most 0.5 eV lower.", "As a test of the program alone, VASP made r²SCAN+rVV10 single points on the same structures for 1099 steps of smaller fragments without spin. Its barriers differed from our DFT code's by a mean 0.004 eV (0.6% of their mean size), and by at most 0.03."], "outcome": "The top is a saddle that was converged on DFT's forces, with a negative curvature along its mode. DFT relaxations from its two sides gave the structures before and after it. Those could stop at 0.05 eV/Å, so either may be a shelf and no true minimum.", "top_above_the_reactants_eV": {"rev-vdW-DF2": 1.68, "r²SCAN+rVV10": 1.74, "optB88-vdW": 1.6, "RPBE": 1.4, "range": "0.34 eV, 21% of their mean size (0.14 eV without RPBE)"}, "reaction_energy_eV": {"rev-vdW-DF2": 1.05, "r²SCAN+rVV10": 1.09, "optB88-vdW": 0.99, "RPBE": 1.12, "range": "0.13 eV, 12% of their mean size (0.10 eV without RPBE)", "signs": "agree"}, "rates": {"about": "By transition-state theory, at kT/h over the highest in free energy of the top and the two sides, with no tunnelling, diffusion or count of equivalent paths. Where two fragments meet, a constant is per site, and is to be multiplied by both coverages. The adsorbate's atoms vibrate harmonically on a rigid slab, with imaginary modes and those under 50 cm⁻¹ raised to that, which understates the entropy of what is loosely bound.", "°C": [200, 300, 400], "forward": {"rev-vdW-DF2_zero_point_change_to_the_top_eV": -0.04, "rev-vdW-DF2_prefactor_over_the_top_at_300_°C_per_s": "3.3e+13", "log10_rate_constant_per_s": {"rev-vdW-DF2": [-4.0, -0.9, 1.3], "r²SCAN+rVV10": [-4.7, -1.5, 0.8], "optB88-vdW": [-3.2, -0.2, 1.8], "RPBE": [-1.0, 1.6, 3.4], "range": [3.7, 3.1, 2.6], "range_without_RPBE": [1.5, 1.3, 1.0]}}, "backward": {"rev-vdW-DF2_zero_point_change_to_the_top_eV": 0.0, "rev-vdW-DF2_prefactor_over_the_top_at_300_°C_per_s": "1.0e+13", "log10_rate_constant_per_s": {"rev-vdW-DF2": [6.4, 7.5, 8.4], "r²SCAN+rVV10": [6.1, 7.3, 8.2], "optB88-vdW": [6.5, 7.7, 8.5], "RPBE": [10.1, 10.6, 11.0], "range": [4.0, 3.3, 2.8], "range_without_RPBE": [0.4, 0.4, 0.3]}}}, "in_rev-vdW-DF2": {"apart": {"MoO(OH)Cl2*": "Mo to 4 Mo; Cl to 1 Mo (×2); O to 1 Mo (×2)", "Mo(OH)Cl2*": "Mo to 4 Mo; Cl to 1 Mo (×2); O to 1 Mo", "O*": "O to 3 Mo"}, "along_the_path": {"before": {"eV_against_the_top_on_the_structures_mesh": -1.67, "parting_Mo1–O6_Å": 1.82, "bonded": "Mo to 4 Mo; Cl to 1 Mo (×2); O to 1 Mo (×2)"}, "top": {"eV_against_the_top_on_the_structures_mesh": 0.0, "parting_Mo1–O6_Å": 3.63, "bonded": "Mo to 4 Mo; Cl to 1 Mo; O to 1 Mo (×2)"}, "after": {"eV_against_the_top_on_the_structures_mesh": -0.4, "parting_Mo1–O6_Å": 4.29, "bonded": "Mo to 4 Mo; Cl to 1 Mo; O to 1 Mo; O to 3 Mo"}}, "at_the_top": {"bonds_to_the_slab_Å": {"Mo1–Mo(s)": [2.35, 2.81, 2.85, 3.14], "Cl3–Mo(s)": [2.46], "O4–Mo(s)": [2.08], "O6–Mo(s)": [1.75]}, "own_bonds_Å": {"Mo1–Cl2": 2.35, "Mo1–Cl3": 2.41, "Mo1–O4": 2.03, "O4–H5": 0.98}, "bader_charge_e": -1.52, "bader_charges_e": {"Mo1": 1.01, "Cl2": -0.57, "Cl3": -0.55, "O4": -1.13, "H5": 0.57, "O6": -0.86}, "work_function_eV": {"clean": 4.15, "with_it": 5.16}, "d_band_centre_of_the_bonded_atoms_when_clean_eV": -0.3, "largest_move_of_a_slab_atom_Å": 0.32, "wavenumbers_cm-1": "84i 50 73 98 114 147 169 195 212 235 301 334 424 485 590 738 746 3567", "structure_Å": "Mo1 0.00 0.00 1.65; Cl2 1.18 0.75 3.54; Cl3 -1.86 1.43 2.21; O4 1.09 -1.70 1.86; H5 1.92 -1.59 2.37; O6 -2.69 -2.43 1.42; Mo(s) 1.05 1.08 -0.16; Mo(s) -1.90 -1.84 -0.03; Mo(s) 1.03 -1.83 -0.21; Mo(s) -1.87 1.07 -0.23"}}, "doubts": ["Some of these results are doubtful; see the notes after them."], "notes_on_the_results": {"doubts": ["The top had the program's warning on its electronic state: density in vacuum."]}, "run_times": ["a search for a fragment's poses with the learned potential PET-MAD (114 atoms): 1,601 s on 16 vCPUs (AMD EPYC).", "a search for a step's saddles with the learned potential PET-MAD (114 atoms): 995 s on 16 vCPUs (AMD EPYC).", "rev-vdW-DF2 search for a saddle and its ends in our DFT code, with the learned potential PET-MAD choosing the steps (114 atoms): 1,231 s on 16 vCPUs (Intel Xeon).", "rev-vdW-DF2 relaxation of a slab in our DFT code (108 atoms): 56 s on 16 vCPUs (AMD EPYC).", "rev-vdW-DF2 single point on a slab in our DFT code, with a search for lower electronic states, 3 runs (108 to 114 atoms): 35 to 1,779 s each on 16 vCPUs (AMD EPYC, Intel Xeon).", "r²SCAN+rVV10 single point on a slab in our DFT code, with a search for lower electronic states, 2 runs (108 to 114 atoms): 332 to 799 s each on 16 vCPUs (Intel Xeon).", "optB88-vdW single point on a slab in our DFT code, with a search for lower electronic states, 2 runs (108 to 114 atoms): 121 to 247 s each on 16 vCPUs (AMD EPYC, Intel Xeon).", "RPBE single point on a slab in our DFT code, with a search for lower electronic states, 2 runs (108 to 114 atoms): 84 to 180 s each on 16 vCPUs (Intel Xeon).", "searches for saddles and their ends with a learned potential, and not DFT (114 atoms): 20 s on one shared H100.", "rev-vdW-DF2 force constants of an adsorbate by finite differences in our DFT code (114 atoms): 1,059 s on 16 vCPUs (Intel Xeon)."]}